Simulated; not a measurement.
{"formula": "Ba2RhAuAs2", "space_group": "P-6m2", "property": "magnetic ordering temperature, exchange couplings and magnons", "method": {"name": "r²SCAN linear response, with a classical Monte Carlo", "program": "The DFT code and UppASD 6.0.2"}, "notes": ["The spins are turned slightly, with all the electrons free to relax, and the energy is mapped on E = −Σ J e·e over pairs of unit vectors, so a positive J favours parallel spins.", "The Curie–Weiss temperature is much rougher than an ordering temperature, and can have the wrong sign where couplings compete.", "A coupling's neighbours are the number of such pairs that an atom of its first site has, on average.", "An element's sites are numbered as they come in the structure.", "The values leave out spin–orbit coupling.", "The remaining notes are on the crystal's structure and ground state.", "The magnetic orders were compared without spin–orbit coupling, which is strong on Rh, and can change which is lowest."], "caution": "Some of these results are doubtful; see the notes after them.", "values": {"neel_temperature_K": 18, "mean_field_temperature_K": 116, "curie_weiss_temperature_K": 113, "model_keeps_the_order": true, "magnon_bandwidth_meV": null, "mean_spins_with_what_they_induce_μB": {"Rh": 0.53}, "chief_couplings": [{"pair": "Rh–Rh", "distance_Å": 4.37, "neighbours": 6, "spins": "parallel", "J_meV": 5.89}, {"pair": "Rh–Rh", "distance_Å": 8.73, "neighbours": 6, "spins": "parallel", "J_meV": -0.16}, {"pair": "Rh–Rh", "distance_Å": 10.42, "neighbours": 12, "spins": "opposed", "J_meV": -0.01}, {"pair": "Rh–Rh", "distance_Å": 11.55, "neighbours": 12, "spins": "parallel", "J_meV": -0.34}, {"pair": "Rh–Rh", "distance_Å": 13.1, "neighbours": 6, "spins": "parallel", "J_meV": 0.3}]}, "structure": {"cell": {"a": 4.367, "c": 9.465}, "sites": [["Ba", "2g", 0, 0, 0.2419], ["Rh", "1c", "1/3", "2/3", 0], ["Au", "1f", "2/3", "1/3", 0.5], ["As", "1d", "1/3", "2/3", 0.5], ["As", "1e", "2/3", "1/3", 0]], "relaxed_in": "r²SCAN+rVV10", "starting_structure": "a calculated one from the Open Quantum Materials Database"}, "ground_state": {"method": "r²SCAN+rVV10", "program": "dft", "energy_above_hull_meV_per_atom": 93, "magnetic_order": "antiferromagnetic", "kind_of_order_is_decided_in_this_method": false}, "notes_on_the_results": {"notes": ["In this calculation it is a metal. The moment on As2 (0.14 μB) counts as induced, and not as a spin. Induced moments are by Hirshfeld's partitioning.", "All of one atom's couplings add up to: Rh +29.5 meV. In such a sum each counts as positive where it favours this order. The model fades them out between 12 and 24 Å, and each sum is of the faded ones, though the chief couplings are given whole. In the model, parallel spins lie 0.11 meV per spin above this order, with the structure held.", "Cooled in UppASD, the model ends in a spiral or canted state, 0.27 meV per spin below this order. That gain is only 1.8% of the cooled state's energy. In that state the Rh–Rh pairs at 4.37 Å that are parallel in this order have a mean cosine of +0.93, and the Rh–Rh pairs at 11.55 Å that are parallel in this order have a mean cosine of +0.58. That is so near to this order that it counts as the same. But the DFT code, with all the couplings that its k-mesh gives and none faded out, warned that the order is unstable. So it is doubtful that the order holds, though the model keeps it.", "In one direction its order has next to no stiffness, since its layers or chains are hardly coupled or since couplings cancel, and a lone layer or chain of such spins never quite orders. So the Monte Carlo's figure is only an estimate: the temperature at which the order spreads across the finite sample that was simulated, or across one of its layers. Whether and where the real crystal orders would depend on its anisotropy and on quantum fluctuations, which are left out.", "Since this order isn't stable in the model, it has no magnons.", "The response is on a k-mesh of 363 points, with a smearing of 0.1 eV.", "Moments this small change their size as they turn, which the model leaves out, so the temperatures may be wrong by a factor of two or more.", "A metal's distant couplings converge slowly. In our test on 142 metals of up to 16 atoms, by the force theorem, a k-mesh 1.5 times as fine, with the couplings faded out by 36 Å, changed the mean-field temperature by a median 1%. It changed those stiffnesses and magnon speeds that we would give as values by a median 3%, and one in ten by over 14%, and it reversed the order's stability against small turns in 9 of the metals.", "The remaining notes are on the crystal's structure and ground state.", "The magnetic order is undecided, since the lowest states are too close to rank with confidence. DFT often gives a metal weak moments that the real one lacks, so this one's may not be real."]}, "run_times": {"this_property": ["r²SCAN single point (12 atoms, 72 k-points, spin-polarised, light settings): 19 s on 4 vCPUs (Intel Xeon).", "r²SCAN single point with exchange couplings (12 atoms, 363 k-points, spin-polarised): 8.5 min on 16 vCPUs (Intel Xeon).", "UppASD, classical Heisenberg Monte Carlo temperature scan with the model's ground state (2 spins and 364 couplings per cell, supercells of some thousands of spins): 11 min on 2 vCPUs (AMD EPYC).", "UppASD, classical Heisenberg Monte Carlo temperature scan with the model's ground state, repeated with runs 16 times as long (2 spins and 364 couplings per cell, supercells of some thousands of spins): 32 min on 16 vCPUs (AMD EPYC).", "Together these used 11 vCPU-hours."]}}